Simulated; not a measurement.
{"formula": "Ga0.75In0.25TaO4", "space_group": "P2/c", "property": "random alloy", "of": {"alloy": "Ga1-xInxTaO4", "x": 0.25}, "method": {"name": "r²SCAN on a special quasirandom cell of 120 atoms, at 0 K and without the entropy of mixing; the gap is HSE06's without spin–orbit coupling, self-consistent on one k-point, plus what a dense mesh adds in the end members, and with degenerate band edges averaged", "program": "The DFT code, and icet 4.0 for the arrangement", "known_error": "In our tests on 35 oxides of early transition metals to which it gave over 4 eV, HSE06's gap was always wider than the measured one, mostly an edge of absorption, by 1.0 eV on average; in 15 alloys, mostly of tetrahedral semiconductors, its bowing was 0.2 eV off on average."}, "notes": ["A point with no name holds a band edge of an end member, and in the alloy may lie on a valley's slope.", "In our tests two codes' mixing energies differed by up to 1.3 meV per atom, which here would be 0.04 eV in the interaction parameter.", "The distances are means over each shared site's 6 nearest atoms.", "Our list of phases has no other structure of this formula, so none was compared.", "Coordinates of k are in the reciprocal axes of the conventional cell."], "structure": {"cell": {"a": 4.649, "b": 5.641, "c": 5.019, "beta": 89.9}, "sites": [[{"Ga": 0.75, "In": 0.25}, "2e", 0, 0.1659, 0.25], ["Ta", "2f", 0.5, 0.6779, 0.25], ["O", "4g", 0.2319, 0.1157, 0.9155], ["O", "4g", 0.2754, 0.3887, 0.4243]], "relaxed_in": "r²SCAN", "starting_structure": "one between the relaxed GaTaO4 and InTaO4, both begun in the structure of GaTaO4, which is a calculated one from the Materials Cloud three-dimensional crystals database, as copied in the data set Massive Atomic Diversity"}, "values": {"band_gap_eV": 5.23, "band_gap_with_spin_orbit_eV": 5.22, "gap_type": "indirect", "valence_top_at": "near k = (0.33, 0, 0.26)", "conduction_bottom_at": "near k = (0.12, 0.01, −0.45)", "least_direct_gap_eV": 5.47, "gaps_to_the_conduction_edge_at_other_points_eV": {"near k = (0.29, 0.49, 0.35)": 5.39, "zone-boundary point k = (0, 0.5, 0)": 5.59}, "bowing_at_this_x_eV": 0.15, "end_members_gaps_in_this_structure_eV": {"GaTaO4": 5.17, "InTaO4": 5.32}, "mixing_energy_meV_per_atom": 10.9, "interaction_parameter_eV_per_shared_site": 0.349, "formation_energy_eV_per_atom": -2.663, "density_g_per_cm3": 8.22, "volume_Å3_per_atom": 10.97, "volume_above_vegards_law_percent": 0.1, "mean_nearest_neighbour_distances_Å": {"Ga–O": 2.0, "In–O": 2.14}}, "ground_state": {"method": "r²SCAN", "program": "dft", "energy_above_hull_meV_per_atom": 11}, "notes_on_the_results": {"notes": ["The bowing is of the gap from near k = (0.33, 0, 0.26) to near k = (0.12, 0.01, −0.45), which is 5.24 eV in GaTaO4 and 5.32 in InTaO4.", "The structure is the supercell's average, in GaTaO4's symmetry, and the atoms lie up to 0.16 Å from its sites. A learned potential took the relaxation's first steps, and DFT finished it.", "The formation energy is relative to α-Ga, tetragonal In, bcc Ta and O₂ molecules."]}, "run_times": {"this_property": ["r²SCAN single point, 7 runs (12 atoms): from 3 s (48 k-points) to 36 s (300 k-points) on 4 vCPUs, summing to 1.8 min.", "r²SCAN relaxation, 2 runs (12 atoms, 72 k-points, 6 steps): 8 to 10 s each on 4 vCPUs (AMD EPYC).", "r²SCAN relaxation (120 atoms, 2×2×2 k-mesh, 5 steps): 79 s on 16 vCPUs (AMD EPYC).", "r²SCAN single point with band energies, 3 runs: from 8 s (12 atoms, 72 k-points, bands at 149 k-points) to 33 s (120 atoms, 1 k-point, bands at 8 k-points) on 16 vCPUs (AMD EPYC), summing to 50 s.", "r²SCAN single point with band energies, 6 runs (12 atoms): from 7 s (72 k-points, bands at 85 k-points) to 11 s (72 k-points, bands at 99 k-points) on 4 vCPUs, summing to 49 s.", "r²SCAN+SOC single point with band energies (12 atoms, 48 k-points, bands at 16 k-points): 6 s on 16 vCPUs (AMD EPYC).", "r²SCAN+SOC single point with band energies, 2 runs (12 atoms, 10 k-points, bands at 6 k-points): 12 to 13 s each on 4 vCPUs (AMD EPYC).", "The learned potential PET-MAD, first guess at the structure, which DFT may not use (12 atoms): 19 s on 4 vCPUs (AMD EPYC).", "The learned potential PET-MAD, relaxations of the shaken end members, with the choice of their supercell (120 atoms): 58 s on 4 vCPUs (AMD EPYC).", "HSE06 single point with band energies, 4 runs (12 atoms, bands at 6 k-points): from 20 s (10 k-points) to 23 s (36 k-points) on 16 vCPUs (AMD EPYC), summing to 87 s.", "icet and the learned potential PET-MAD, search for a special quasirandom structure, and its relaxation to start DFT from (120 atoms): 61 s on 4 vCPUs (AMD EPYC).", "HSE06 single point with unfolded bands (120 atoms, 1 k-point, bands at 6 k-points): 37 min on 16 vCPUs (AMD EPYC).", "Together these used 11 vCPU-hours.", "Of these, the runs added for a random alloy's supercell (methods run: r²SCAN, a learned potential, HSE06, r²SCAN+SOC) used 11 vCPU-hours.", "A calculation may also rest on runs that weren't added for it.", "Its runs, timed or not, include those on its pure end members."]}}